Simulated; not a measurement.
{"material": "BaGeO₃/CaHfO₃ on CaHfO₃(001)", "family": "junctions of perovskite oxides", "design": {"substrate": "CaHfO3", "face": "001", "first": "BaGeO3", "second": "CaHfO3"}, "method": "PAW at 520 eV. Each layer is relaxed in r²SCAN as a strained bulk crystal. Its band edges are those of a dielectric-dependent hybrid, which is PBE0 with its share of exact exchange set once to the inverse of the layer's electronic permittivity in r²SCAN. r²SCAN adds the shifts from a finer k-mesh and from spin–orbit coupling. The potentials at the atoms of an r²SCAN superlattice line up the two layers, whose middles are held while the interfaces relax, and the barriers are the mean of its two interfaces'.", "check_against_measurements": {"summary": "The barrier for holes was compared with five measured junctions (Schafranek et al., 2011; Treske et al., 2015; Baniecki et al., 2017; Kim et al., 2019; Hoffmann et al., 2026), which are too few for a verdict. Two of the five are photoemission values that their authors think 0.3 and 0.4 eV too small, and two more junctions were left out since laboratories disagree. Its mean error was 0.58 eV in a value, more than the measured values' mean size of 0.34 eV, and 0.43 eV in a change between two junctions, which beats predicting no change (0.73 eV) only through one of the five. Two barriers calculated as 1.1 eV were measured as 0.16 and 0.30 eV, and one calculated as −0.54 eV as 0.15 eV. HSE06, which hadn't been chosen beforehand, did better on the same five, with 0.37 eV in a value and 0.16 eV in a change. The barrier for electrons did worse than predicting no change, with a mean error of 1.2 eV on six junctions, whose values were derived from valence offsets and gaps, or from tunnelling fits that their authors call underestimates (Kim et al., 2017 and 2019; Cho et al., 2021). Alloys and the gaps are unchecked.", "properties": {"barrier for holes": {"bar": "missed, with too few cases, an error in a change of 0.43 eV, against a bar of 0.35 and 0.73 for predicting no change, and an error in a value of 0.58 eV, against a bar of 0.17", "least_change_taken_as_resolved": "0.75 eV"}}, "failed": {"barrier for electrons": "an error in a change of 0.83 eV, against a bar of 0.13 and 0.27 for predicting no change"}}, "no_result": "A layer has next to no gap in r²SCAN, so it has no permittivity to set the hybrid by.", "run_times": ["r²SCAN relaxation of a strained layer in the DFT code, 4 runs (20 atoms): 19 to 115 s each on 16 vCPUs (AMD EPYC).", "r²SCAN bands and permittivity of a strained layer in the DFT code, with no result: 15 s on 16 vCPUs (Intel Xeon).", "r²SCAN bands and permittivity of a strained layer in the DFT code (20 atoms): 68 s on 16 vCPUs (AMD EPYC).", "r²SCAN relaxation of the superlattice (120 atoms): 333 s on 16 vCPUs (AMD EPYC)."]}